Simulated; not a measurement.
{"formula": "Zn3GaAl", "space_group": "C2/m", "property": "electric field gradients and quadrupole couplings", "method": {"name": "r²SCAN", "program": "dft", "known_error": "In our tests on 74 crystals, 83 quadrupole couplings of various elements lay typically 10% from the measured ones, and within 25% four times in five, though small ones can be far off."}, "notes": ["The gradients are for atoms at rest. Vzz is the tensor's principal value of largest size. A coupling is the size of eQVzz/h, for the isotope's tabulated quadrupole moment Q (Stone, IAEA, INDC(NDS)-0833, 2021). A site's number counts its element's sites in the structure's order."], "caution": "Some of these results are doubtful; see the notes after them.", "values": {"sites": {"Zn1": {"Vzz_1e21_V_per_m2": -3.73, "asymmetry": 0.64, "isotope": "67Zn", "quadrupole_coupling_size_MHz": 11.0, "highest_NQR_line_MHz": 3.09}, "Zn2": {"Vzz_1e21_V_per_m2": 3.83, "asymmetry": 0.17, "isotope": "67Zn", "quadrupole_coupling_size_MHz": 11.3, "highest_NQR_line_MHz": 3.37}, "Ga": {"Vzz_1e21_V_per_m2": -7.28, "asymmetry": 0.15, "isotope": "69Ga", "quadrupole_coupling_size_MHz": 30.1, "highest_NQR_line_MHz": 15.1}, "Al": {"Vzz_1e21_V_per_m2": -1.12, "asymmetry": 0.72, "Vzz_axis": "towards a neighbouring Al", "isotope": "27Al", "quadrupole_coupling_size_MHz": 3.96, "highest_NQR_line_MHz": 1.1}}}, "structure": {"cell": {"a": 12.319, "b": 10.205, "c": 2.626, "beta": 89.33}, "sites": [["Zn", "4i", 0.1773, 0, 0.3011], ["Zn", "8j", 0.1677, 0.2936, 0.2601], ["Ga", "4g", 0, 0.1409, 0], ["Al", "4i", 0.4033, 0, 0.2445]], "relaxed_in": "r²SCAN", "starting_structure": "a calculated one from the Alexandria database"}, "ground_state": {"method": "r²SCAN", "program": "dft", "energy_above_hull_meV_per_atom": 113, "magnetic_order": "none"}, "notes_on_the_results": {"notes": ["By Löwdin's projections, Al's p orbital along the axis of Vzz holds 0.85 electrons, and the two across it 0.96 each on average. These counts move charge from anions to cations, so they compare only between sites with like neighbours, and to about 0.03 electron. In our tests an imbalance of under 0.2 electron followed the gradient poorly.", "At Zn1, Zn2 and Ga, a coarser mesh of k-points may change the gradient by up to a quarter, or by 0.04 × 10²¹ V/m² where it is small.", "The remaining notes are on the crystal's structure and ground state.", "Another structure of this formula, one from Alexandria in space group P6_3mc, lies 52 meV per atom below the crystal."]}, "run_times": {"this_property": ["r²SCAN single point with electric field gradients, 2 runs (10 atoms): 17 s (1,152 k-points) and 32 s (2,432 k-points) on 16 vCPUs (Intel Xeon).", "r²SCAN single point (10 atoms, 528 k-points): 18 s on 16 vCPUs (Intel Xeon).", "Together these used 18 vCPU-minutes."]}}